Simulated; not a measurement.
{"formula": "Sr2AgGe3", "space_group": "Fmmm", "property": "electric field gradients and quadrupole couplings", "method": {"name": "r²SCAN", "program": "dft", "known_error": "In our tests on 74 crystals, 83 quadrupole couplings of various elements lay typically 10% from the measured ones, and within 25% four times in five, though small ones can be far off."}, "notes": ["The gradients are for atoms at rest. Vzz is the tensor's principal value of largest size. A coupling is the size of eQVzz/h, for the isotope's tabulated quadrupole moment Q (Stone, IAEA, INDC(NDS)-0833, 2021). A site's number counts its element's sites in the structure's order."], "caution": "Some of these results are doubtful; see the notes after them.", "values": {"sites": {"Sr1": {"Vzz_1e21_V_per_m2": -0.22, "asymmetry": 0.88, "isotope": "87Sr", "quadrupole_coupling_size_MHz": 1.64, "highest_NQR_line_MHz": 0.255}, "Sr2": {"Vzz_1e21_V_per_m2": -0.5, "asymmetry": 0.18, "isotope": "87Sr", "quadrupole_coupling_size_MHz": 3.7, "highest_NQR_line_MHz": 0.615}, "Ag": {"Vzz_1e21_V_per_m2": 11.8, "asymmetry": 0.04}, "Ge1": {"Vzz_1e21_V_per_m2": 6.58, "asymmetry": 0.78, "Vzz_axis": "along a", "isotope": "73Ge", "quadrupole_coupling_size_MHz": 31.2, "highest_NQR_line_MHz": 4.94}, "Ge2": {"Vzz_1e21_V_per_m2": 5.82, "asymmetry": 0.45, "Vzz_axis": "at 34° to its shortest bond (to Ge)", "isotope": "73Ge", "quadrupole_coupling_size_MHz": 27.6, "highest_NQR_line_MHz": 4.52}}}, "structure": {"cell": {"a": 8.702, "b": 9.263, "c": 15.034}, "sites": [["Sr", "8f", 0.25, 0.25, 0.25], ["Sr", "8h", 0, 0.246, 0], ["Ag", "8i", 0, 0, 0.3337], ["Ge", "8i", 0, 0, 0.164], ["Ge", "16n", 0.2471, 0, 0.0819]], "relaxed_in": "r²SCAN", "starting_structure": "a calculated one, made by putting other elements into a structure from the Materials Project or the Crystallography Open Database and relaxing it with the learned potential PET-OMat"}, "ground_state": {"method": "r²SCAN", "program": "dft", "energy_above_hull_meV_per_atom": 0, "magnetic_order": "none"}, "notes_on_the_results": {"notes": ["By Löwdin's projections, Ge1's p orbital along the axis of Vzz holds 0.84 electrons, and the two across it 1.11 each on average; Ge2's p orbital along the axis of Vzz holds 0.84 electrons, and the two across it 1.10 each on average. These counts move charge from anions to cations, so they compare only between sites with like neighbours, and to about 0.03 electron. In our tests such counts followed large changes of a gradient, but not always those of about 10%.", "At Sr1, Sr2 and Ag, a coarser mesh of k-points may change the gradient by up to a quarter, or by 0.04 × 10²¹ V/m² where it is small.", "Where the asymmetry is near 1, Vzz's sign and axis say little."]}, "run_times": {"this_property": ["r²SCAN single point with electric field gradients, 2 runs (12 atoms): 10 s (288 k-points) and 15 s (600 k-points) on 16 vCPUs (AMD EPYC).", "r²SCAN single point (12 atoms, 288 k-points): 15 s on 16 vCPUs (AMD EPYC).", "Together these used 11 vCPU-minutes."]}}